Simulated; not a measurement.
{"formula": "Ba2Ca2As2O", "space_group": "I4/mmm", "property": "Seebeck coefficient against doping and temperature", "of": {"carriers": "electrons"}, "method": {"name": "Boltzmann equation at a constant relaxation time, on r²SCAN's bands with spin–orbit coupling and without rVV10", "program": "The DFT code and BoltzTraP2 26.3.1", "known_error": "In our tests on 18 doped crystals with gaps under 1 eV in r²SCAN, it missed 76 measured coefficients by 24 μV/K in the median, and nine in ten by under 100. Our checks add no k-points between the lines that a note describes, so a value can occasionally be off by several times what they show, above all where many bands cross near an edge, as in a supercell."}, "notes": ["Each mass is that of one parabolic band with as many electrons and the same conductivity or Seebeck coefficient. Those are of the electrons alone, and count the undoped crystal's own among them.", "The values without an axis are for grains of all orientations side by side.", "While one sign of carrier conducts, the coefficient depends on how the relaxation time changes with energy, and not on its length. The second set of values has scattering in proportion to the density of states, which in doped crystals missed measurements by more, nearly always falling short, and sometimes had the wrong sign.", "The highest power factor is sought among the dopings of 10¹⁷ to 10²¹ per cm³ that give the coefficient the carriers' own sign, and leave the Fermi level within 0.5 eV of the gap.", "Doping only moves the Fermi level in the static crystal's bands, which is crude at 10²¹ per cm³. Phonon drag and polarons are left out, and whether the crystal can be so doped or so heated isn't calculated."], "caution": "Some of these results are doubtful; see the notes after them.", "values": {"net_doping_per_cm3": [1e+18, 1e+19, 1e+20, 1e+21], "seebeck_coefficient_microvolt_per_K": {"300 K": [-350, -167, -52, null], "600 K": [-446, -254, -100, null], "900 K": [-375, -310, -141, null]}, "seebeck_coefficient_with_scattering_by_density_of_states_microvolt_per_K": {"300 K": [-297, -119, -14, null], "600 K": [-384, -192, -42, null], "900 K": [-358, -242, -76, null]}, "seebeck_coefficient_by_axis_microvolt_per_K": {"a": {"300 K": [-349, -166, -53, null], "600 K": [-447, -256, -103, null], "900 K": [-375, -313, -144, null]}, "c": {"300 K": [-352, -168, -37, null], "600 K": [-434, -240, -58, null], "900 K": [-365, -273, -78, null]}}, "conductivity_over_relaxation_time_1e18_per_ohm_m_s": {"300 K": [0.11, 1.0, 7.8, null], "600 K": [0.091, 0.89, 7.2, null], "900 K": [0.1, 0.78, 6.6, null]}, "conductivity_over_relaxation_time_by_axis_1e18_per_ohm_m_s": {"a": {"300 K": [0.15, 1.4, 11, null], "600 K": [0.13, 1.2, 10, null], "900 K": [0.15, 1.1, 9.4, null]}, "c": {"300 K": [0.023, 0.22, 1.6, null], "600 K": [0.019, 0.19, 1.3, null], "900 K": [0.02, 0.15, 1.0, null]}}, "undoped_seebeck_coefficient_microvolt_per_K": {"300 K": -128, "600 K": -89, "900 K": -93}, "undoped_seebeck_coefficient_with_scattering_by_density_of_states_microvolt_per_K": {"300 K": -345, "600 K": -227, "900 K": -203}, "undoped_seebeck_coefficient_by_axis_microvolt_per_K": {"a": {"300 K": -119, "600 K": -84, "900 K": -91}, "c": {"300 K": -242, "600 K": -167, "900 K": -140}}, "undoped_conductivity_over_relaxation_time_1e18_per_ohm_m_s": {"300 K": 1.6e-06, "600 K": 0.0037, "900 K": 0.064}, "undoped_conductivity_over_relaxation_time_by_axis_1e18_per_ohm_m_s": {"a": {"300 K": 2.3e-06, "600 K": 0.0052, "900 K": 0.09}, "c": {"300 K": 3.3e-07, "600 K": 0.00073, "900 K": 0.011}}, "undoped_carriers_of_each_sign_per_cm3": {"300 K": 8600000000000.0, "600 K": 2.3e+16, "900 K": 4.9e+17}, "fermi_level_above_the_conduction_band_bottom_eV": {"300 K": [-0.04, 0.04, 0.2, null], "600 K": [-0.14, -0.01, 0.18, null], "900 K": [-0.25, -0.08, 0.15, null]}, "conductivity_mass_in_electron_masses": {"300 K": [0.27, 0.28, 0.36, null], "600 K": [0.31, 0.32, 0.39, null], "900 K": [0.36, 0.36, 0.43, null]}, "seebeck_mass_in_electron_masses": {"300 K": [0.33, 0.33, 0.38, null], "600 K": [0.35, 0.35, 0.39, null], "900 K": [0.37, 0.37, 0.4, null]}, "highest_power_factor_over_relaxation_time_1e10_W_per_m_K2_s": {"300 K": 2.9, "600 K": 7.7, "900 K": 13}, "doping_at_that_power_factor_per_cm3": {"300 K": 2e+19, "600 K": 5e+19, "900 K": 9e+19}, "seebeck_coefficient_at_that_power_factor_microvolt_per_K": {"300 K": -133, "600 K": -138, "900 K": -146}, "gap_of_these_bands_eV": 0.69}, "structure": {"cell": {"a": 4.692, "c": 16.899}, "sites": [["Ba", "4e", 0, 0, 0.1691], ["Ca", "4c", 0, 0.5, 0], ["As", "4e", 0, 0, 0.375], ["O", "2a", 0, 0, 0]], "relaxed_in": "r²SCAN+rVV10", "starting_structure": "a calculated one, made by putting other elements into a structure from the Materials Project or the Crystallography Open Database and relaxing it with the learned potential PET-OMat"}, "ground_state": {"method": "r²SCAN+rVV10", "program": "dft", "energy_above_hull_meV_per_atom": 0, "magnetic_order": "none"}, "notes_on_the_results": {"notes": ["The undoped crystal's own electrons and holes change the coefficient by 10 μV/K or more up to 10¹⁸ per cm³ at 900 K, and the second set's often at heavier doping and lower temperature too. Those values hang on the gap, and on giving electrons and holes the same relaxation time. r²SCAN usually makes a gap too narrow. HSE06 gives these bands a gap of 0.97 eV.", "The bands have a gap of 0.69 eV, against a gap of 0.80 eV without spin–orbit coupling.", "Within 0.3 eV of their bottom, the conduction bands have minima at the zone-boundary point k = (0, 0, 1) (one valley). Here k is in the reciprocal axes of the conventional cell. Valleys with a barrier of under 15 meV between them count as one. Where two bands cross, the interpolation can make the crossing look like a valley.", "The sums count the calculated bands' states within 1.2 eV of the band edges, with BoltzTraP2's limit on the Fermi function's argument (fd._FD_XMAX) set to 60. For the second set, our script finds the mean squared velocity at each energy in bins of 0.005 meV, on up to eight randomly shifted k-meshes.", "BoltzTraP2 interpolated the bands from 196 k-points that symmetry leaves distinct, and misses further points near the edges by about 1 meV. The crystal's lattice planes lie up to 8.4 Å apart, so each k-point near a band edge was put on a line of 12 across the zone, at right angles to those planes. As a check, the sums were repeated with lines of half as many, and with a Fourier series that is smoother from one line to the next, each time with other random shifts. That changes the given tables of Seebeck coefficients and conductivities by 2% or less, with a coefficient's size taken as at least 86 μV/K and at most 500.", "The undoped values hang on the gap, and the coefficient above all on the assumption that electrons and holes have the same relaxation time. At 300 and 600 K they hold only for a perfect crystal, since a real one's defects can outnumber so few carriers.", "A null Seebeck coefficient at one doping is where the Fermi level would lie over 0.5 eV beyond the gap, which wasn't calculated.", "The remaining notes are on the crystal's structure and ground state.", "At its size, the gap in r²SCAN+rVV10 is typically 20 to 40% too narrow, by our tests, and can be under half the real one."]}, "run_times": {"this_property": ["r²SCAN single point, 2 runs (7 atoms): 7 s (75 k-points) and 15 s (243 k-points) on 4 vCPUs (AMD EPYC).", "r²SCAN single point with band energies, 2 runs (7 atoms, 147 k-points): 10 s (bands at 3 k-points) and 18 s (bands at 66 k-points) on 4 vCPUs (AMD EPYC).", "r²SCAN+SOC single point with band energies, 3 runs (7 atoms, 100 k-points): from 10 s (bands at 30 k-points) to 13 s (bands at 28 k-points) on 16 vCPUs (Intel Xeon), summing to 34 s.", "r²SCAN+SOC single point with band energies (7 atoms, 100 k-points, bands at 3 k-points): 18 s on 4 vCPUs (Intel Xeon).", "r²SCAN+SOC single point with band energies (7 atoms, 100 k-points, bands at 118 k-points): 41 s on 4 vCPUs (Intel Xeon).", "BoltzTraP2, band interpolation and Boltzmann transport, 3 runs (7 atoms, 7 bands): from 13 s to 24 s (both of those: 196 irreducible k-points) on 4 vCPUs (AMD EPYC), summing to 57 s.", "BoltzTraP2, band interpolation and search for valleys (7 atoms, 7 bands, 84 irreducible k-points): 4 s on 4 vCPUs (AMD EPYC).", "Together these used 20 vCPU-minutes."]}}